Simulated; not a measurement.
{"step": "H2O* + Cl* → HCl* + OH*", "face": "hexagonal MoSi₂(10-11)", "about": "Part of a network of reactions for the thermal atomic layer deposition of MoSi2 on itself. The slab was cut from the crystal at rev-vdW-DF2's lattice (a = 4.612, c = 6.600 Å), and is 6.8 Å thick, with its lowest 45% of atoms held and Si outermost. In rev-vdW-DF2 it had the lowest surface energy, by only 0.7%, of 24 endings of 6 low-index faces that aren't polar, each in its smallest cell, at chemical potentials midway between those of the film's equilibria with its two neighbouring solids. In rev-vdW-DF2's tests of this slab with Cl, CO and an adatom, a finer k-mesh than the energies' moved an energy of adsorption by up to 0.02 eV (1.5%), a wider cell (where the site was the same) by 0.02 eV (1.3%), and more held layers by 0.03 eV (2.0%), where the percentages are of those energies' mean size. The solid MoSi2 of a cycle's reactions is the usual form, against which this one's static energy is +0.028 eV an atom in rev-vdW-DF2. The film is taken to be this form of the crystal, though it may grow in another, or be amorphous.", "method": "Plane-wave PAW DFT in our DFT code. rev-vdW-DF2 made the structures and vibrations, from starts that learned potentials proposed, and r²SCAN+rVV10, optB88-vdW and RPBE are single points on those structures. optB88-vdW is close kin to rev-vdW-DF2, so their agreement shows little, and RPBE has no dispersion, so it binds large fragments too weakly. A star marks what is adsorbed. Each fragment is alone in its cell on a clean face, where a film that grows is crowded and rough. Energies are electronic, with no zero-point energy unless they say so. The slab is Mo18Si42, with its lowest 27 atoms held, in a cell of 1.07 nm² by 22.5 Å, with a dipole correction. Its k-mesh is 2×2 shifted for structures and 3×3 for energies, which are extrapolated from a Gaussian smearing of 0.2 eV. Each energy had a search for lower electronic states. rev-vdW-DF2's also tested for a magnet, and the other methods have spin only where it found one. Wavenumbers are with the slab held still, so by the reduced mass the stretch of a bond to one of its atoms is too low, by up to about half where that atom is much the lighter. Reactants and products are each at their lowest found, and apart, from runs that aren't among those timed here. Atoms count as bonded within 1.22 times the sum of their covalent radii plus 0.1 Å, and hollows of different stacking aren't told apart.", "search": "The learned potential PET-MAD began 18 scans and 40 guesses with the bonds half made, and refined the lowest, which it also tried at 24 other places. Another learned potential climbed from 32 copies of the lowest tops. DFT tried 3 of the lowest paths, and a lower one may exist. Moves between sites and conformers are taken to be faster than the step. One calculator jumped between all these structures, which is the likely cause of any warning on its trajectory's energy.", "known_errors": ["Against 15 barriers of small molecules on Ru, Rh, Ir and NiAl, derived from measurements (three are those of functionals that match molecular beams, one of them RPBE), the mean absolute error was 0.41 eV (46% of the mean size) in rev-vdW-DF2, 0.50 (55%) in r²SCAN+rVV10, 0.35 (39%) in optB88-vdW and 0.16 (18%) in RPBE. On average rev-vdW-DF2 put the 7 from the gas 0.56 eV (77%) too low, the 5 splittings on the surface 0.29 eV (31%) too low and the 3 recombinations 0.28 eV (22%) too high. In rev-vdW-DF2, 29 differences between them of over 0.2 eV (0.87 on average) were 58% off, and 86% had the right sign. So rev-vdW-DF2 missed our pass mark (0.2 eV and 25%, with differences under 50% off and 85% right in sign). RPBE met it. Trends between faces are barely tested. No measured case had a halogen, a precursor or a large ligand, or was on Mo or a silicide.", "A random 162 steps were searched again on PET-MAD alone, about three times as hard and from another seed. In rev-vdW-DF2 its top was over 0.1 eV lower (about 14% of a typical barrier) in 24, and that much higher in 11. Only 10 of the lower ones were converged saddles that lead to the products, and those were at most 0.5 eV lower.", "As a test of the program alone, VASP made r²SCAN+rVV10 single points on the same structures for 1099 steps of smaller fragments without spin. Its barriers differed from our DFT code's by a mean 0.004 eV (0.6% of their mean size), and by at most 0.03."], "outcome": "The top is a saddle that was converged on DFT's forces, with a negative curvature along its mode. DFT relaxations from its two sides gave the structures before and after it. Those could stop at 0.05 eV/Å, so either may be a shelf and no true minimum.", "top_above_the_reactants_eV": {"rev-vdW-DF2": 0.48, "r²SCAN+rVV10": 0.53, "optB88-vdW": 0.44, "RPBE": 0.51, "range": "0.09 eV, 18% of their mean size (0.09 eV without RPBE)"}, "reaction_energy_eV": {"rev-vdW-DF2": 0.33, "r²SCAN+rVV10": 0.39, "optB88-vdW": 0.24, "RPBE": 0.18, "range": "0.21 eV, 74% of their mean size (0.15 eV without RPBE)", "signs": "agree"}, "rates": {"about": "By transition-state theory, at kT/h over the highest in free energy of the top and the two sides, with no tunnelling, diffusion or count of equivalent paths. Where two fragments meet, a constant is per site, and is to be multiplied by both coverages. The adsorbate's atoms vibrate harmonically on a rigid slab, with imaginary modes and those under 50 cm⁻¹ raised to that, which understates the entropy of what is loosely bound.", "°C": [200, 300, 400], "forward": {"rev-vdW-DF2_zero_point_change_to_the_top_eV": -0.12, "rev-vdW-DF2_prefactor_over_the_top_at_300_°C_per_s": "1.7e+12", "log10_rate_constant_per_s": {"rev-vdW-DF2": [8.4, 9.1, 9.5], "r²SCAN+rVV10": [7.9, 8.7, 9.2], "optB88-vdW": [8.8, 9.4, 9.8], "RPBE": [8.1, 8.8, 9.3], "range": [0.9, 0.7, 0.6], "range_without_RPBE": [0.9, 0.7, 0.6]}}, "backward": {"rev-vdW-DF2_zero_point_change_to_the_top_eV": -0.01, "rev-vdW-DF2_prefactor_over_the_top_at_300_°C_per_s": "2.3e+11", "log10_rate_constant_per_s": {"rev-vdW-DF2": [9.9, 10.1, 10.3], "r²SCAN+rVV10": [10.0, 10.2, 10.4], "optB88-vdW": [9.5, 9.7, 9.9], "RPBE": [8.0, 8.6, 8.9], "range": [2.0, 1.6, 1.5], "range_without_RPBE": [0.5, 0.5, 0.5]}}}, "in_rev-vdW-DF2": {"apart": {"H2O*": "O to 1 Si", "Cl*": "Cl to 1 Mo and 1 Si", "HCl*": "no bond to the slab", "OH*": "O to 1 Mo and 1 Si"}, "along_the_path": {"before": {"eV_against_the_top_on_the_structures_mesh": -0.25, "parting_O1–H2_Å": 1.0, "forming_H2–Cl4_Å": 2.06, "bonded": "O to 1 Mo; Cl to 1 Si"}, "top": {"eV_against_the_top_on_the_structures_mesh": 0.0, "parting_O1–H2_Å": 1.33, "forming_H2–Cl4_Å": 1.48, "bonded": "O to 1 Mo and 1 Si; Cl to 1 Si"}, "after": {"eV_against_the_top_on_the_structures_mesh": -0.14, "parting_O1–H2_Å": 1.91, "forming_H2–Cl4_Å": 1.31, "bonded": "O to 1 Mo and 1 Si"}}, "at_the_top": {"bonds_to_the_slab_Å": {"O1–Si(s)": [1.88], "O1–Mo(s)": [2.46], "Cl4–Si(s)": [2.6]}, "own_bonds_Å": {"O1–H3": 0.98, "H2–Cl4": 1.48}, "bader_charge_e": -0.75, "bader_charges_e": {"O1": -1.3, "H2": 0.48, "H3": 0.58, "Cl4": -0.51}, "work_function_eV": {"clean": 5.07, "with_it": 4.71}, "d_band_centre_of_the_bonded_atoms_when_clean_eV": -0.1, "largest_move_of_a_slab_atom_Å": 0.7, "wavenumbers_cm-1": "267i 66 120 199 217 373 579 768 845 944 1229 3569", "structure_Å": "O1 0.00 0.00 0.79; H2 0.51 -1.08 1.37; H3 -0.06 0.74 1.43; Cl4 0.87 -2.43 1.86; Mo(s) 1.06 0.98 -1.20; Si(s) -1.69 -0.51 0.13; Si(s) 0.34 -3.13 -0.59"}}, "run_times": ["a search for a fragment's poses with the learned potential PET-MAD (63 atoms): 191 s on 16 vCPUs (AMD EPYC).", "a search for a step's saddles with the learned potential PET-MAD (64 atoms): 860 s on 16 vCPUs (AMD EPYC).", "rev-vdW-DF2 search for a saddle and its ends in our DFT code, with the learned potential PET-MAD choosing the steps (64 atoms): 734 s on 16 vCPUs (Intel Xeon).", "rev-vdW-DF2 relaxation of a slab in our DFT code (60 atoms): 35 s on 16 vCPUs (Intel Xeon).", "rev-vdW-DF2 single point on a slab in our DFT code, with a search for lower electronic states, 3 runs (60 to 64 atoms): 17 to 202 s each on 16 vCPUs (AMD EPYC, Intel Xeon).", "r²SCAN+rVV10 single point on a slab in our DFT code, with a search for lower electronic states, 2 runs (60 to 64 atoms): 61 to 97 s each on 16 vCPUs (AMD EPYC).", "optB88-vdW single point on a slab in our DFT code, with a search for lower electronic states, 2 runs (60 to 64 atoms): 39 to 101 s each on 16 vCPUs (Intel Xeon).", "RPBE single point on a slab in our DFT code, with a search for lower electronic states, 2 runs (60 to 64 atoms): 34 to 49 s each on 16 vCPUs (AMD EPYC, Intel Xeon).", "searches for saddles and their ends with a learned potential, and not DFT (64 atoms): 21 s on one shared H100.", "rev-vdW-DF2 force constants of an adsorbate by finite differences in our DFT code (64 atoms): 408 s on 16 vCPUs (Intel Xeon)."]}